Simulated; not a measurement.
{"formula": "MnInZrF7", "space_group": "Cmcm", "property": "dielectric response", "method": {"name": "r²SCAN+U (U = 1.7 eV on Mn) finite displacements for the vibrations and the Born charges, by forces and Berry phases, and HSE06 perturbation theory for the electronic permittivity, at 0 K, in its magnetic order and averaged over that order's domains", "program": "dft", "known_error": "In our tests of this method on magnetic insulators in which HSE06 gave a value, most of them with a U, the electronic permittivity was typically 5% from the measured one (12 crystals, whose mean errors reached 10%), and the static one typically 7% (15, many measured at room temperature, whose mean errors reached 21%)."}, "notes": ["Perturbation theory here doesn't take r²SCAN with spin, so the electronic permittivity is HSE06's, on the same structure.", "The indices and the reflectance, at normal incidence, hold well below the gap and above the vibrations, and the polarisability is by Clausius and Mossotti's relation. A single permittivity is a mean over directions, and the single index and the reflectance follow from the mean electronic permittivity. The principal indices are listed lowest first, and the birefringence is their spread.", "Tensors have x along a and y in the plane of a and b, and a Born tensor is that of the atom at its site's listed position, with a row for each direction of the field. An element's sites are numbered in the structure's order.", "The listed frequencies are harmonic, at Γ and transverse, with each degenerate set given once, and a negative one is imaginary. Stability away from Γ wasn't calculated.", "The remaining notes are on the crystal's structure and ground state.", "In our tests on five chlorides and bromides, the gap in r²SCAN with a U was up to 1.5 eV too narrow. We have tested no fluoride, whose gap may be several eV too narrow.", "r²SCAN+U can choose the wrong magnetic order, or give one to a crystal that really has none."], "caution": "The crystal's structure or ground state is in some doubt; see the notes after the results.", "structure": {"cell": {"a": 6.68, "b": 10.944, "c": 8.29}, "sites": [["Mn", "4c", 0, 0.3082, 0.25], ["In", "4a", 0, 0, 0], ["Zr", "4c", 0, 0.6904, 0.25], ["F", "4c", 0, 0.5042, 0.25], ["F", "8f", 0, 0.3003, 0.506], ["F", "8g", 0.1825, 0.848, 0.25], ["F", "8g", 0.1975, 0.141, 0.25]], "relaxed_in": "r²SCAN+U (U = 1.7 eV on Mn)", "starting_structure": "a calculated one from the Open Quantum Materials Database"}, "values": {"static_permittivity": null, "electronic_permittivity": 2.64, "ionic_permittivity": null, "refractive_index": 1.62, "principal_refractive_indices": [1.613, 1.624, 1.635], "birefringence": 0.023, "reflectance_below_the_gap": 0.057, "electronic_polarisability_Å3_per_formula_unit": 12.8, "static_permittivity_tensor": null, "electronic_permittivity_tensor": [[2.6, 0, 0], [0, 2.67, 0], [0, 0, 2.64]], "born_charges_e": [{"site": "Mn", "mean": 2.63, "tensor": [[2.79, 0, 0], [0, 2.57, 0], [0, 0, 2.54]]}, {"site": "In", "mean": 1.83, "tensor": [[1.25, 0, 0], [0, 1.86, -0.03], [0, -0.04, 2.39]]}, {"site": "Zr", "mean": 4.84, "tensor": [[4.97, 0, 0], [0, 4.99, 0], [0, 0, 4.56]]}, {"site": "F1", "mean": -1.26, "tensor": [[-0.8, 0, 0], [0, -2.34, 0], [0, 0, -0.66]]}, {"site": "F2", "mean": -1.32, "tensor": [[-0.73, 0, 0], [0, -0.87, -0.05], [0, -0.06, -2.35]]}, {"site": "F3", "mean": -1.33, "tensor": [[-1.4, -0.09, 0], [-0.24, -1.56, 0], [0, 0, -1.03]]}, {"site": "F4", "mean": -1.37, "tensor": [[-1.97, -0.38, 0], [-0.35, -1.11, 0], [0, 0, -1.04]]}], "infrared_active_frequencies_cm-1": [-58, -54, 45, 47, 53, 77, 80, 123, 139, 155, 185, 190, 202, 244, 268, 286, 297, 328, 365, 368, 411, 418, 429, 485, 534, 576], "permittivity_that_each_adds": null, "other_optical_frequencies_cm-1": [-30, 7, 37, 41, 56, 71, 82, 96, 106, 119, 123, 135, 149, 180, 186, 204, 210, 228, 253, 294, 302, 321, 334, 366, 374, 407, 420, 458, 469, 498, 585], "highest_polar_longitudinal_frequency_cm-1": 590}, "ground_state": {"method": "r²SCAN+U", "program": "dft", "energy_above_hull_meV_per_atom": 12, "magnetic_order": "antiferromagnetic", "kind_of_order_is_decided_in_this_method": false}, "notes_on_the_results": {"notes": ["The static permittivity is too unsure to count as a result. A vibration at Γ is imaginary, at 58i cm⁻¹, so in r²SCAN+U the crystal would distort, unless zero-point motion or heat holds it. The ions' response holds only at a minimum. Moving the atoms along the vibration at 58i cm⁻¹ would lower the space group to Cmc2_1. From the electrons and the real vibrations alone, the static permittivity would be 14.7 along a, 20.6 along b and 7.10 along c, with a mean of 14.2. That leaves out a polar vibration that came out imaginary or at zero, so a real crystal's value may be far higher for a field along that vibration's dipole.", "The lowest optical vibration's kinetic energy is 53% F and 42% In, and the highest one's 100% F.", "By site, the lowest vibration's kinetic energy is 42% F4 and 42% In.", "The structure's symmetry forbids piezoelectricity.", "For comparison, the crystal was relaxed again and calculated wholly in PBEsol, with a U of 3.9 eV on Mn. Its volume there is 0.3% smaller. Its gap on the k-mesh is then 4.09 eV. That gives a mean electronic permittivity of 2.88 and no firm static one, with the lowest vibration at 51i cm⁻¹. That relaxation, and any run in PBEsol with phonons or Berry phases, count in this record's times, but not in its values.", "The remaining notes are on the crystal's structure and ground state.", "The magnetic order is undecided, since the lowest states are too close to rank with confidence."]}, "run_times": {"this_property": ["r²SCAN+U finite-difference Γ-point phonons with their ground state (40 atoms, 24 k-points, spin-polarised): 62 min on 16 vCPUs (Intel Xeon).", "r²SCAN+U single point with Berry-phase polarisation, 61 runs (40 atoms, 36 k-points, spin-polarised): 35 s to 2.4 min each on 16 vCPUs, summing to 72 min.", "HSE06 single point (40 atoms, 6 k-points, spin-polarised): 24 s on 16 vCPUs (AMD EPYC).", "HSE06 DFPT permittivity and Born charges with their ground state (40 atoms, 6 k-points, further k-points of its own for the field's response, spin-polarised): 18 min on 32 vCPUs (Intel Xeon).", "PBEsol+U single point (40 atoms, 24 k-points, spin-polarised): 20 s on 16 vCPUs (Intel Xeon).", "PBEsol+U relaxation, 2 runs (40 atoms, spin-polarised): 26 s (72 k-points, 2 steps) and 63 s (24 k-points, 6 steps) on 16 vCPUs.", "PBEsol+U single point with band energies, 2 runs (40 atoms, 72 k-points, spin-polarised): 34 s (bands at 52 k-points) and 61 s (bands at 95 k-points) on 16 vCPUs (AMD EPYC).", "PBEsol+U DFPT Γ-point phonons, permittivity and Born charges with their ground state (40 atoms, 24 k-points, further k-points of its own for the field's response, spin-polarised): 5.4 min on 16 vCPUs (AMD EPYC).", "Together these used 48 vCPU-hours."]}}